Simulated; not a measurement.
{"formula": "Mn2Au8In", "space_group": "C2/m", "property": "altermagnetism and spin splitting", "method": {"name": "r²SCAN", "program": "dft", "known_error": "Its classing of a given order agreed with a second analysis for all 137 antiferromagnets in our tests, so it is as sure as the calculated order and structure."}, "notes": ["In the calculated order, spins are opposed in all of the Mn–Mn pairs at 3.05 Å and in none at 4.14 Å. The real crystal's pattern can be another.", "The values leave out spin–orbit coupling.", "The remaining notes are on the crystal's structure and ground state.", "r²SCAN can give a metal moments that are too large, or that the real one lacks, and can choose the wrong order."], "caution": "The crystal's structure or ground state is in some doubt; see the notes after the results.", "values": {"is_altermagnet": false, "largest_spin_moment_within_a_sphere_μB": 4.27}, "structure": {"cell": {"a": 14.782, "b": 4.14, "c": 6.552, "beta": 106.66}, "sites": [["Mn", "4i", 0.276, 0, 0.3557], ["Au", "4i", 0.1013, 0, 0.4562], ["Au", "4i", 0.182, 0, 0.9116], ["Au", "4i", 0.3554, 0, 0.8011], ["Au", "4i", 0.4537, 0, 0.277], ["In", "2a", 0, 0, 0]], "relaxed_in": "r²SCAN", "starting_structure": "a calculated one from the Alexandria database"}, "ground_state": {"method": "r²SCAN", "program": "dft", "energy_above_hull_meV_per_atom": 25, "magnetic_order": "antiferromagnetic"}, "notes_on_the_results": {"notes": ["It isn't an altermagnet, since a translation takes one spin's atoms to the other's, which makes the two spins' bands the same at every k-point. None of the orders that were searched is one.", "The remaining notes are on the crystal's structure and ground state.", "Against the structure on which the magnetic orders were first compared, the lowest one's relaxation strains the crystal by up to 1.7% and shifts atoms by up to 0.05 Å."]}}